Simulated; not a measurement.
{"formula": "V4WRu", "space_group": "Cmmm", "property": "Bader charges", "method": {"name": "r²SCAN, with Bader's analysis of the density", "program": "our DFT code", "known_error": "In our tests on over 100 crystals, our DFT code's and VASP's mean charges of an element differed by 0.01 e in the median, and by about 0.3 e at most, in perchlorates, where our DFT code's match a calculation with all the electrons."}, "notes": ["A Bader charge is not an oxidation state: in a salt it's usually smaller, and in an alloy it also counts how the atoms share the space.", "Our own script averages the atoms' charges, and gives any maximum of the density on a bond between two like atoms of a non-metal or metalloid to those atoms.", "Electrons between the atoms, as in an electride, count as an atom's unless the density has a maximum there.", "The values leave out spin–orbit coupling."], "structure": {"cell": {"a": 4.244, "b": 9.045, "c": 4.247}, "sites": [["V", "4i", 0, 0.332, 0], ["V", "4j", 0, 0.1666, 0.5], ["W", "2a", 0, 0, 0], ["Ru", "2c", 0.5, 0, 0.5]], "relaxed_in": "r²SCAN", "starting_structure": "a calculated one from the Alexandria database"}, "values": {"mean_charges_e": {"V": 0.56, "W": -0.81, "Ru": -1.44}, "mean_basin_volumes_Å3": {"V": 11.1, "W": 18.5, "Ru": 18.7}}, "ground_state": {"method": "r²SCAN", "program": "our DFT code", "energy_above_hull_meV_per_atom": 9, "magnetic_order": "none"}, "run_times": {"this_property": ["Our DFT code, r²SCAN single point with Bader charges (6 atoms, 1,024 k-points): 27 s on 16 vCPUs (AMD EPYC)."]}}